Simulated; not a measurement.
{"formula": "ZnS", "space_group": "P3m1", "property": "lattice thermal conductivity", "of": {"temperature_K": 600}, "method": {"name": "the phonons' Boltzmann equation with three-phonon, four-phonon and isotope scattering, and wave-like tunnelling between branches, on forces from r²SCAN", "program": "The DFT code, phono3py 4.13 and FourPhonon 1.3, with our own scripts for the force constants", "known_error": "Our test against measurement left out runs that failed such a check."}, "notes": ["Wavevectors q are in the reciprocal axes of the conventional cell.", "The remaining notes are on the crystal's structure and ground state.", "The gap in r²SCAN is typically 20 to 30% too narrow, by our tests."], "caution": "Some of these results are doubtful; see the notes after them.", "values": {"conductivity_W_per_m_K": null}, "structure": {"cell": {"a": 3.81, "c": 62.276}, "sites": [["Zn", "1a", 0, 0, 0], ["Zn", "1a", 0, 0, 0.1001], ["Zn", "1a", 0, 0, 0.25], ["Zn", "1a", 0, 0, 0.4], ["Zn", "1a", 0, 0, 0.55], ["Zn", "1a", 0, 0, 0.6999], ["Zn", "1a", 0, 0, 0.8], ["Zn", "1b", "1/3", "2/3", 0.05], ["Zn", "1b", "1/3", "2/3", 0.2], ["Zn", "1b", "1/3", "2/3", 0.35], ["Zn", "1b", "1/3", "2/3", 0.4501], ["Zn", "1b", "1/3", "2/3", 0.6], ["Zn", "1b", "1/3", "2/3", 0.75], ["Zn", "1b", "1/3", "2/3", 0.9], ["Zn", "1c", "2/3", "1/3", 0.1501], ["Zn", "1c", "2/3", "1/3", 0.3], ["Zn", "1c", "2/3", "1/3", 0.5], ["Zn", "1c", "2/3", "1/3", 0.65], ["Zn", "1c", "2/3", "1/3", 0.85], ["Zn", "1c", "2/3", "1/3", 0.95], ["S", "1a", 0, 0, 0.0375], ["S", "1a", 0, 0, 0.1376], ["S", "1a", 0, 0, 0.2875], ["S", "1a", 0, 0, 0.4375], ["S", "1a", 0, 0, 0.5875], ["S", "1a", 0, 0, 0.7374], ["S", "1a", 0, 0, 0.8375], ["S", "1b", "1/3", "2/3", 0.0876], ["S", "1b", "1/3", "2/3", 0.2375], ["S", "1b", "1/3", "2/3", 0.3874], ["S", "1b", "1/3", "2/3", 0.4875], ["S", "1b", "1/3", "2/3", 0.6375], ["S", "1b", "1/3", "2/3", 0.7875], ["S", "1b", "1/3", "2/3", 0.9375], ["S", "1c", "2/3", "1/3", 0.1875], ["S", "1c", "2/3", "1/3", 0.3375], ["S", "1c", "2/3", "1/3", 0.5375], ["S", "1c", "2/3", "1/3", 0.6874], ["S", "1c", "2/3", "1/3", 0.8874], ["S", "1c", "2/3", "1/3", 0.9875]], "relaxed_in": "r²SCAN", "starting_structure": "a calculated one from the Materials Project"}, "ground_state": {"method": "r²SCAN", "program": "dft", "energy_above_hull_meV_per_atom": 0, "magnetic_order": "none"}, "notes_on_the_results": {"notes": ["The conductivity isn't settled, since the mesh of phonons is too coarse for it.", "The solution itself came to 10.5 W/(m K), as a mean over directions. That and the figures below may be far off, and count as no values. The force constants were fitted to the forces in 48 randomly displaced supercells, with Born charges found by perturbation theory with r²SCAN.", "By direction, the solution came to 9.17 W/(m K) in the plane of a and b, and 13.3 along c. These values by direction aren't settled, since the mesh of phonons is too coarse for them.", "The heat capacity is 2.06 MJ/(m³ K). In displacements as large as classical thermal motion's, the cubic forces are 29% of the harmonic ones. The strongest bonds set that figure, which says little of a loosely held atom. Over all the modes, most of which carry little heat, the phonons' widths are on average 4.1% of their frequencies. Four-phonon collisions make 31% of the scattering of those that carry the heat.", "Half of the heat is carried by phonons below 53 cm⁻¹, and nine tenths below 121, in a spectrum that reaches 342 and whose widest gap runs from 207 to 272. Half is carried by free paths of over 92 nm, in modes that hold 1.1% of the heat capacity. Half is carried by phonons that are faster than 2.5 km/s, and half by those that live longer than 41 ps. These medians follow whichever modes still carry the heat, so more scattering can raise them.", "By frequency, in steps of 20 cm⁻¹ from zero, the shares of the heat are 11, 25, 20, 22, 10, 2, 5 and 3%, with 2% above 160. By branch, counted from the lowest at each wavevector, the first 6 carry 8, 7, 7, 5, 5 and 4%, and the other 114 together 63%.", "These are the 8 modes with the largest shares of the heat on this mesh of 147 wavevectors, each with its number of equivalent wavevectors, its frequency, speed and lifetime, and their joint share: branch 8 at q = (0, 0, 1/3), ×2, 21 cm⁻¹, 5.9 km/s, 190 ps, 5.4%; branch 4 at q = (0, 0, 1/3), ×2, 10 cm⁻¹, 2.7 km/s, 430 ps, 2.5%; branch 3 at q = (0, 0, 1/3), ×2, 10 cm⁻¹, 2.7 km/s, 430 ps, 2.5%; branch 2 at q = (1/7, 0, 1/3), ×6, 39 cm⁻¹, 2.2 km/s, 63 ps, 2.5%; branch 2 at q = (1/7, 0, 0), ×6, 38 cm⁻¹, 2.2 km/s, 60 ps, 2.4%; branch 5 at q = (0, 0, 1/3), ×2, 11 cm⁻¹, 6.0 km/s, 820 ps, 2.4%; branch 1 at q = (1/7, 0, 0), ×6, 37 cm⁻¹, 2.3 km/s, 55 ps, 2.3%; branch 1 at q = (1/7, 0, 1/3), ×6, 37 cm⁻¹, 2.3 km/s, 55 ps, 2.3%. The modes nearest Γ also stand for the longer waves that the mesh misses, so their shares, and those of the lowest frequencies, depend on the mesh. The four-phonon rates are sampled at random, so the lifetime and share of a mode that is scattered mostly that way can be far off.", "It would be 56% higher without four-phonon scattering, 4% higher with one isotope of each element, and the same by relaxation times, which treat every collision as resisting the flow. Tunnelling between modes gives 7% of it, or 0.70 W/(m K), which is left out of the shares of the heat above. Our own correction for the longest sound waves, which phono3py's mesh samples poorly, has taken 15% off the conductivity. In grains of 100 nm, whose walls scatter every phonon, it is 5.64 W/(m K), or 54% as much. That includes 0.70 W/(m K) of tunnelling, which was calculated again with the walls' scattering added to the modes' widths. Of the heat in those grains, tunnelling aside, half is carried below 75 cm⁻¹ and nine tenths below 139, and the lowest three branches carry 15%. Tunnelling isn't calculated again for the mean values without four-phonon scattering and with one isotope of each element, but is held at 0.70 W/(m K).", "By the fitted force constants, the lowest optical mode at Γ is 14 cm⁻¹, moving the atoms mostly perpendicular to c, with 67% of its kinetic energy on Zn and 33% on S; and the lowest mode of the waves that double the cell, at A, is 7 cm⁻¹, moving the atoms mostly perpendicular to c, with 67% of its kinetic energy on Zn and 33% on S. Under 40 cm⁻¹ the fit can be off by tens of cm⁻¹, and can hide a weak instability. A mode can be low because its atoms are heavy, so these shares needn't show which atom is held most loosely.", "At 600 K its phonons are strongly damped. Heat then also shifts their frequencies, which is left out, and can change the value by a third or more.", "In its harmonic spectrum, by frozen waves, a mode at Γ or on the zone's boundary is too soft, beside the calculation's noise, to be sure of its frequency or that it's real."]}, "run_times": {"this_property": ["Drawing of randomly displaced supercells: 4 s on 4 vCPUs (AMD EPYC).", "r²SCAN single point, 52 runs: from 31 s (120 atoms, 9 k-points) to 8.0 min (200 atoms, 12 k-points) on 16 vCPUs, summing to 82 min.", "r²SCAN DFPT permittivity and Born charges with their ground state (40 atoms, 49 k-points, further k-points of its own for the field's response): 1.8 min on 16 vCPUs (AMD EPYC).", "phono3py and FourPhonon, phonon Boltzmann transport with three-phonon scattering and randomly sampled four-phonon processes, after a fit of force constants to given forces (40 atoms, 147 three-phonon q-points): 31 min on 16 vCPUs (AMD EPYC).", "Together these used 31 vCPU-hours."]}}